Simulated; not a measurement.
{"formula": "K3CaPu2O6", "space_group": "C2/m", "property": "Bader charges", "method": {"name": "r²SCAN+U (U = 1 eV on Pu), with Bader's analysis of the density", "program": "our DFT code", "known_error": "In our tests on over 100 crystals, our DFT code's and VASP's mean charges of an element differed by 0.01 e in the median, and by about 0.3 e at most, in perchlorates, where our DFT code's match a calculation with all the electrons."}, "notes": ["A Bader charge is not an oxidation state: in a salt it's usually smaller, and in an alloy it also counts how the atoms share the space.", "Our own script averages the atoms' charges, and gives any maximum of the density on a bond between two like atoms of a non-metal or metalloid to those atoms.", "Electrons between the atoms, as in an electride, count as an atom's unless the density has a maximum there.", "The values leave out spin–orbit coupling.", "The remaining notes are on the crystal's structure and ground state.", "r²SCAN+U can choose the wrong magnetic order, or give one to a crystal that really has none."], "caution": "The crystal's structure or ground state is in some doubt; see the notes after the results.", "structure": {"cell": {"a": 6.149, "b": 10.557, "c": 6.505, "beta": 108.04}, "sites": [["K", "2a", 0, 0, 0], ["K", "4g", 0, 0.338, 0], ["Ca", "2d", 0, 0.5, 0.5], ["Pu", "4h", 0, 0.167, 0.5], ["O", "4i", 0.2214, 0, 0.6907], ["O", "8j", 0.2372, 0.3266, 0.6891]], "relaxed_in": "r²SCAN+U (U = 1 eV on Pu)", "starting_structure": "a calculated one from the Alexandria database"}, "values": {"mean_charges_e": {"K": 0.81, "Ca": 1.55, "Pu": 2.18, "O": -1.39}, "mean_basin_volumes_Å3": {"K": 19.0, "Ca": 12.2, "Pu": 17.6, "O": 16.1}}, "ground_state": {"method": "r²SCAN+U", "program": "our DFT code", "energy_above_hull_meV_per_atom": 0, "magnetic_order": "ferromagnetic", "kind_of_order_is_decided_in_this_method": false}, "notes_on_the_results": {"notes": ["The remaining notes are on the crystal's structure and ground state.", "The ground state's moments on plutonium are the spins alone, without the orbital moments that spin–orbit coupling brings. The real moments on plutonium, and their order, may be quite different, or they may vanish.", "The magnetic order is undecided, since the lowest states are too close to rank with confidence.", "The ground state's Fermi level lies about 0.2 eV above a gap of about 0.9 eV, with 1 electron between them for every 12 atoms, and about 0.4 eV below a gap of about 0.3 eV, with 1 hole between them for every 12 atoms.", "The crystal comes out as a metal with its U, which suits insulators: a U favours moments, and an order of charges or orbitals that would open a gap can be missed.", "Spin–orbit coupling takes the ground state's density of states at the Fermi level from 0.31 to 0.39 per eV per atom."]}, "run_times": {"this_property": ["Our DFT code, r²SCAN+U single point with Bader charges (12 atoms, 8×8×8 k-mesh, spin-polarised): 51 s on 16 vCPUs (AMD EPYC)."]}}